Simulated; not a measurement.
{"formula": "C9H13NO3", "space_group": "P-1", "property": "orbital make-up of the electronic states", "method": {"name": "r²SCAN+rVV10, with Löwdin's projections of the states", "program": "our DFT code", "known_error": "In our tests on 61 crystals, our DFT code and VASP agreed within 0.05 eV on a centre and 1 point on a share nine times in ten, but another choice of orbitals often changes a share by 10 to 60% of itself, and typically moves a centre by 0.1 eV, or by 0.3 for an early metal's d and 0.7 for a metal's p."}, "notes": ["Our DFT code projects the states on free atoms' orbitals, made orthogonal by Löwdin's method, and our own script averages over energy, so counts and shares are approximate.", "A shell's centre is the mean energy of the middle 80% of its filled states, over all its element's atoms, and its marks are the means around their 10% and 90% points. Its count includes its share of the bonds, so a formally empty shell has one too.", "Energies are from the valence-band top, and states are counted down to −12 eV. A shell may have gaps between its marks, so its centre is a mean and needn't be a level. Weight in a distant band can pull a mark far out, and the centre too.", "The shares of the highest filled and the lowest empty state are means over any states that are degenerate with them. Those within 0.3 eV can differ, since a flatter band nearby can outweigh that state.", "The rest of the states lies in shells that aren't named, such as most elements' outer s, or in no orbital, as between the atoms.", "The remaining notes are on the crystal's structure and ground state.", "In a crystal of molecules, the gap in r²SCAN+rVV10 was typically 35 to 45% narrower than by G₀W₀ in our tests."], "caution": "Some of these results are doubtful; see the notes after them.", "structure": {"cell": {"a": 6.986, "b": 7.34, "c": 8.619, "alpha": 80.93, "beta": 77.67, "gamma": 69.2}, "sites": [["C", "2i", 0.0416, 0.0589, 0.3003], ["C", "2i", 0.0934, 0.3322, 0.8095], ["C", "2i", 0.1449, 0.6017, 0.1761], ["C", "2i", 0.1811, 0.7995, 0.134], ["C", "2i", 0.1776, 0.1376, 0.7313], ["C", "2i", 0.218, 0.4933, 0.33], ["C", "2i", 0.2691, 0.0362, 0.2454], ["C", "2i", 0.3655, 0.8365, 0.1761], ["C", "2i", 0.4472, 0.3791, 0.3071], ["H", "2i", 0.1326, 0.3058, 0.9292], ["H", "2i", 0.1357, 0.3889, 0.3786], ["H", "2i", 0.1601, 0.441, 0.7428], ["H", "2i", 0.1712, 0.8431, 0.0077], ["H", "2i", 0.1814, 0.5915, 0.4236], ["H", "2i", 0.2236, 0.5098, 0.078], ["H", "2i", 0.2238, 0.1571, 0.6021], ["H", "2i", 0.2817, 0.1582, 0.1571], ["H", "2i", 0.3097, 0.0307, 0.7803], ["H", "2i", 0.3368, 0.0452, 0.3458], ["H", "2i", 0.3293, 0.7639, 0.5815], ["H", "2i", 0.4347, 0.7262, 0.267], ["H", "2i", 0.4865, 0.8323, 0.0721], ["O", "2i", 0.0839, 0.8212, 0.6077], ["O", "2i", 0.4392, 0.6397, 0.822], ["O", "2i", 0.4862, 0.7045, 0.5568], ["N", "2i", -0.001, 0.0706, 0.7677]], "relaxed_in": "r²SCAN+rVV10", "starting_structure": "a measured one from the Crystallography Open Database"}, "values": {"filled_shells": {"C 2p": {"electrons_per_atom": 2.7, "centre_eV": -4.7, "lower_mark_eV": -8.6, "upper_mark_eV": -2.1}, "H 1s": {"electrons_per_atom": 0.7, "centre_eV": -5.02, "lower_mark_eV": -9.6, "upper_mark_eV": -2.0}, "O 2p": {"electrons_per_atom": 4.7, "centre_eV": -3.38, "lower_mark_eV": -7.5, "upper_mark_eV": -0.5}, "N 2p": {"electrons_per_atom": 3.4, "centre_eV": -4.71, "lower_mark_eV": -10.2, "upper_mark_eV": -0.2}}, "shares_within_0.3_eV_of_the_valence_band_top_percent": {"N 2p": 36, "O 2p": 33, "C 2p": 17, "H 1s": 12, "the rest": 2}, "shares_within_0.3_eV_of_the_conduction_band_bottom_percent": {"C 2p": 48, "N 2p": 15, "H 1s": 15, "O 2p": 14, "the rest": 7}, "shares_of_the_highest_filled_state_percent": {"N 2p": 35, "O 2p": 32, "C 2p": 19, "H 1s": 11, "the rest": 2}, "shares_of_the_lowest_empty_state_percent": {"C 2p": 45, "H 1s": 20, "N 2p": 14, "O 2p": 13, "the rest": 8}}, "ground_state": {"method": "r²SCAN+rVV10", "program": "our DFT code", "energy_above_hull_meV_per_atom": 120, "magnetic_order": "none"}, "notes_on_the_results": {"notes": ["What a shell has below the lowest energy that is counted, as in the 2s bands of N, O and F, is left out, so its count can be short. That limit may run through a band here, so the marks and centres of N 2p may depend on it.", "The remaining notes are on the crystal's structure and ground state.", "Its volume ends 8% smaller than in the measured structure from which it began. The calculation leaves out thermal and zero-point expansion."]}, "run_times": {"this_property": ["Our DFT code, r²SCAN+rVV10 single point with density of states (52 atoms, 48 k-points, 504-point k-mesh for the density of states): 2.3 min on 16 vCPUs (Intel Xeon)."]}}